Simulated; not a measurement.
{"material": "amorphous SiO₂/largely crystalline HfO₂ with an oxide layer of 75% Mg and 25% Ta", "family": "dipole layers between amorphous silica and largely crystalline hafnia", "design": {"dopant": "Mg", "codopant": "Ta", "share": 25}, "added_cations_1e14_per_cm2": {"Mg": 5.44, "Ta": 1.81}, "method": "Learned potentials made this structure. NEP89 quenched the two films, and PET-MAD relaxed them, and then, with every mass set to 25 u, melted the middle of the stack at 5000 K, held it at 3200 K for 4.5 ps, cooled it to 1400 K in 9 ps and then to 100 K, and relaxed it. r²SCAN at 500 eV (PAW, Γ point, dipole correction) then relaxed it for up to 12 steps, towards 0.12 eV/Å. Atoms tagged 0 stayed where the potentials put them, and those tagged 2 moved as one body. The undoped stacks' and crystalline oxides' values were calculated beforehand in the DFT code, with the same PAW files. A threshold shift is the vacuum step of a blank, which is the same stack with a layer of HfO₂, less this stack's.", "check_against_measurements": "This method missed its check: for six elements, differences between mean shifts were 0.32 V off, where 0.25 was allowed and predicting no change gives 0.44. That supports a large change's direction, and not its size. The other quantities are unchecked.", "limits": "There is no silicon channel, gate metal or fixed charge, and the layer was put at the interface by hand. The potentials have no explicit long-range electrostatics. PET-MAD's energies favour large dipoles more than r²SCAN's do, so it probably exaggerates differences between layers. The slab's free faces can set its gap. The melt's height is fixed by an assumed volume for each oxide, which the added thickness mostly repeats.", "note": "This is one small glass. Its step scatters from glass to glass by 0.6 to 1.2 V, depending on the layer, so only the mean of many is a prediction. A state's shares are as the DFT code divides it among the atoms, and another division would give other shares.", "zero_of_the_shifts": "The blank only adds HfO₂ to HfO₂, which should shift nothing, yet its vacuum step lies 0.26 ± 0.05 V from that of the stack with no layer, for an unknown cause. So the zero of these shifts is unsure by about that much, and those from the blank were mostly more negative than the measured ones.", "threshold_shift_of_all_cells_V": {"mean": -0.267, "standard_error": 0.081, "cells": 128, "mean_from_the_stack_with_no_layer": -0.003}, "r2SCAN": {"vacuum_step_hafnia_less_silica_eV": -0.696, "slab_gap_eV": 4.174, "highest_filled_state_shares": {"O": 0.95, "Si": 0.0, "Hf": 0.05, "Mg": 0.0, "Ta": 0.0}, "lowest_empty_state_shares": {"O": 0.36, "Si": 0.02, "Hf": 0.03, "Mg": 0.01, "Ta": 0.58}, "threshold_shift_V": -0.599, "largest_force_left_eV_per_angstrom": 0.103, "dopants": {"Mg": {"effective_coordination_number": 4.2, "oxygen_bond_angstrom": 2.0, "share_of_its_oxygens_on_Si": 0.5, "share_of_its_oxygens_on_Hf": 0.54}, "Ta": {"effective_coordination_number": 4.07, "oxygen_bond_angstrom": 1.876, "share_of_its_oxygens_on_Si": 0.22, "share_of_its_oxygens_on_Hf": 0.56}}, "Si_O_Si_bridges": 42, "oxygens_on_one_Si": 12, "O_O_bonds": 0}, "structure_from_the_learned_potentials": {"cell_angstrom": [10.5, 10.5, 29.0], "elements": "O O Si O O O O Si O O O Si O O O Si O Si Si O O O O O O O Si O Si Si O O O Si O O Si O Si O Si O O O O Si O O Si O Si O O O O Si O O Si O O Si Si O O Si Si O Si Si O O O O Hf O O O O O O O O O Hf Hf O Hf Hf O O Hf O Hf O O O Hf O Hf Hf O O O O O O Hf Hf O O O Hf Hf O O Hf O Hf O O Hf O O O Hf O O O O Hf Hf O Hf O O O Hf O O O O Hf Hf O O O O O Mg Ta Mg Mg O O Mg Ta O O Mg Mg O O", "tags": "1000100110000110010010110010011010101111100110011111001110000100111100112212111222122212111221121121212122212211121212112222122111122211211121211111111111111111111", "positions_angstrom": [[6.408, 8.628, 10.152], [10.329, 9.98, 5.719], [3.38, 1.358, 6.422], [6.757, 5.049, 8.616], [0.607, 9.315, 10.284], [6.169, 8.656, 5.919], [4.841, 9.188, 8.101], [4.391, 1.065, 14.66], [5.454, 5.441, 13.879], [3.032, 5.545, 5.494], [8.821, 7.913, 5.795], [7.364, 7.682, 6.462], [7.902, 3.769, 6.647], [8.755, 7.093, 10.312], [3.609, 1.882, 10.709], [0.332, 0.782, 6.537], [10.494, 8.426, 7.827], [4.485, 1.999, 9.311], [10.331, 9.633, 8.916], [9.469, 2.91, 8.643], [9.292, 4.038, 11.047], [4.723, 3.605, 9.243], [4.819, 6.552, 9.126], [5.836, 1.205, 9.417], [10.488, 4.592, 6.939], [1.016, 7.548, 5.528], [10.28, 3.446, 9.91], [3.54, 8.05, 6.156], [9.413, 3.357, 7.082], [2.828, 7.665, 11.47], [0.616, 2.246, 10.611], [0.295, 0.471, 8.141], [0.155, 0.274, 12.297], [10.304, 8.426, 6.197], [1.621, 6.806, 10.96], [1.853, 0.997, 6.102], [0.571, 9.246, 11.926], [2.135, 8.921, 12.396], [3.608, 2.509, 12.181], [9.87, 5.451, 13.035], [0.692, 1.765, 12.14], [9.912, 2.078, 6.215], [6.963, 6.157, 6.158], [5.689, 5.208, 11.169], [0.791, 4.62, 9.415], [3.625, 4.202, 6.26], [1.872, 6.428, 7.659], [2.163, 2.0, 12.816], [7.919, 8.15, 9.553], [3.737, 8.524, 10.404], [5.441, 5.052, 9.564], [7.911, 3.44, 13.291], [3.558, 1.579, 8.029], [3.666, 2.724, 5.57], [4.715, 1.841, 13.172], [4.941, 8.175, 9.397], [4.093, 10.045, 14.506], [4.324, 0.111, 5.955], [2.386, 6.914, 6.176], [5.187, 4.408, 6.627], [7.48, 7.823, 8.062], [6.361, 5.797, 15.22], [4.714, 9.126, 6.5], [2.556, 3.998, 7.483], [1.147, 0.138, 14.805], [9.318, 3.998, 12.691], [4.695, 5.404, 12.474], [3.329, 1.941, 15.518], [6.7, 4.818, 7.004], [1.29, 4.928, 7.895], [7.766, 6.393, 14.631], [8.7, 9.665, 9.439], [6.438, 5.766, 23.442], [1.188, 8.52, 21.681], [10.146, 0.04, 16.006], [1.18, 5.792, 21.49], [10.336, 5.846, 15.903], [9.537, 8.661, 15.602], [9.982, 1.784, 19.2], [4.692, 8.522, 21.67], [4.691, 0.547, 21.485], [6.438, 0.516, 23.437], [1.12, 4.254, 17.813], [2.936, 5.767, 23.436], [9.941, 9.64, 21.979], [8.186, 1.803, 23.074], [2.899, 4.754, 19.928], [8.187, 7.052, 23.072], [1.199, 0.392, 19.296], [4.886, 2.128, 17.742], [8.473, 0.869, 14.818], [4.688, 1.804, 23.068], [4.687, 3.27, 21.679], [4.904, 0.588, 19.231], [4.478, 4.578, 17.776], [9.938, 8.204, 23.506], [6.403, 4.873, 19.65], [8.166, 0.734, 19.35], [6.436, 8.207, 23.493], [3.148, 3.099, 17.25], [4.688, 7.057, 23.063], [7.32, 0.727, 12.196], [6.436, 2.957, 23.503], [8.288, 10.095, 17.62], [1.184, 3.268, 21.678], [9.935, 5.763, 23.442], [8.194, 8.517, 21.681], [9.569, 7.064, 14.491], [9.933, 4.386, 21.972], [9.935, 2.955, 23.499], [4.789, 7.582, 18.878], [9.963, 4.492, 19.861], [8.426, 5.908, 19.378], [2.934, 4.388, 21.972], [9.842, 9.838, 19.914], [2.941, 8.206, 23.493], [4.544, 5.746, 19.364], [9.941, 0.514, 23.451], [9.842, 3.186, 17.817], [0.618, 9.9, 17.648], [2.935, 2.956, 23.499], [2.941, 9.639, 21.968], [8.194, 0.541, 21.494], [4.689, 5.792, 21.486], [2.239, 6.567, 17.879], [1.186, 1.803, 23.071], [2.942, 0.515, 23.435], [7.757, 7.512, 18.443], [2.414, 4.31, 15.593], [6.47, 9.868, 19.83], [6.442, 3.544, 17.899], [6.438, 4.388, 21.973], [8.184, 3.263, 21.679], [1.185, 7.054, 23.07], [2.308, 1.859, 18.519], [6.468, 4.405, 16.044], [8.185, 5.791, 21.49], [1.128, 5.621, 19.337], [6.496, 1.937, 19.583], [3.029, 10.092, 19.801], [1.183, 0.545, 21.49], [1.928, 7.327, 14.984], [6.444, 9.639, 21.968], [6.108, 8.265, 17.664], [10.129, 8.148, 12.639], [5.955, 1.364, 15.13], [5.782, 7.026, 16.144], [7.92, 2.144, 17.497], [8.341, 4.594, 17.907], [1.456, 2.187, 14.848], [1.68, 5.942, 16.174], [9.537, 8.651, 18.3], [7.0, 0.152, 10.376], [3.684, 4.113, 12.332], [5.45, 10.135, 17.463], [6.97, 0.64, 16.611], [7.284, 1.682, 13.717], [3.879, 6.797, 12.356], [10.162, 6.964, 19.107], [2.422, 9.165, 14.442], [10.266, 6.504, 11.313], [10.36, 2.778, 13.124], [0.061, 2.147, 16.27]]}, "structure_after_r2SCAN": {"cell_angstrom": [10.5, 10.5, 29.0], "elements": "O O Si O O O O Si O O O Si O O O Si O Si Si O O O O O O O Si O Si Si O O O Si O O Si O Si O Si O O O O Si O O Si O Si O O O O Si O O Si O O Si Si O O Si Si O Si Si O O O O Hf O O O O O O O O O Hf Hf O Hf Hf O O Hf O Hf O O O Hf O Hf Hf O O O O O O Hf Hf O O O Hf Hf O O Hf O Hf O O Hf O O O Hf O O O O Hf Hf O Hf O O O Hf O O O O Hf Hf O O O O O Mg Ta Mg Mg O O Mg Ta O O Mg Mg O O", "tags": "1000100110000110010010110010011010101111100110011111001110000100111100112212111222122212111221121121212122212211121212112222122111122211211121211111111111111111111", "positions_angstrom": [[6.42, 8.622, 10.141], [10.329, 9.98, 5.719], [3.38, 1.358, 6.422], [6.757, 5.049, 8.616], [0.643, 9.312, 10.255], [6.169, 8.656, 5.919], [4.841, 9.188, 8.101], [4.504, 1.007, 14.63], [5.584, 5.505, 13.84], [3.032, 5.545, 5.494], [8.821, 7.913, 5.795], [7.364, 7.682, 6.462], [7.902, 3.769, 6.647], [8.774, 7.087, 10.298], [3.73, 1.823, 10.695], [0.332, 0.782, 6.537], [10.494, 8.426, 7.827], [4.542, 1.992, 9.271], [10.331, 9.633, 8.916], [9.469, 2.91, 8.643], [9.299, 3.984, 11.035], [4.723, 3.605, 9.243], [4.817, 6.55, 9.096], [5.916, 1.23, 9.295], [10.488, 4.592, 6.939], [1.016, 7.548, 5.528], [10.303, 3.438, 9.901], [3.54, 8.05, 6.156], [9.413, 3.357, 7.082], [2.86, 7.646, 11.458], [0.693, 2.265, 10.574], [0.295, 0.471, 8.141], [0.231, 0.298, 12.243], [10.304, 8.426, 6.197], [1.656, 6.804, 10.919], [1.853, 0.997, 6.102], [0.633, 9.266, 11.897], [2.186, 8.917, 12.365], [3.727, 2.474, 12.156], [9.988, 5.453, 12.975], [0.786, 1.781, 12.105], [9.912, 2.078, 6.215], [6.963, 6.157, 6.158], [5.74, 5.241, 11.139], [0.792, 4.63, 9.41], [3.625, 4.202, 6.26], [1.872, 6.428, 7.659], [2.265, 2.002, 12.767], [7.926, 8.141, 9.553], [3.773, 8.517, 10.409], [5.441, 5.056, 9.553], [8.0, 3.46, 13.294], [3.558, 1.579, 8.029], [3.666, 2.724, 5.57], [4.829, 1.777, 13.131], [4.956, 8.169, 9.391], [4.161, 9.995, 14.47], [4.324, 0.111, 5.955], [2.386, 6.914, 6.176], [5.187, 4.408, 6.627], [7.48, 7.823, 8.062], [6.553, 5.834, 15.152], [4.714, 9.126, 6.5], [2.556, 3.998, 7.483], [1.252, 0.159, 14.708], [9.402, 4.006, 12.675], [4.78, 5.412, 12.468], [3.467, 1.919, 15.475], [6.7, 4.818, 7.004], [1.29, 4.928, 7.895], [7.945, 6.426, 14.548], [8.708, 9.659, 9.429], [6.662, 5.888, 23.339], [1.412, 8.642, 21.578], [10.274, 0.084, 15.934], [1.404, 5.914, 21.387], [10.404, 5.75, 15.859], [9.696, 8.672, 15.59], [10.177, 1.884, 19.099], [4.916, 8.644, 21.566], [4.914, 0.668, 21.381], [6.662, 0.638, 23.334], [1.313, 4.357, 17.679], [3.16, 5.889, 23.333], [10.165, 9.762, 21.876], [8.41, 1.924, 22.971], [3.111, 4.876, 19.812], [8.411, 7.173, 22.968], [1.392, 0.488, 19.185], [5.046, 2.2, 17.689], [8.555, 0.871, 14.74], [4.912, 1.926, 22.965], [4.911, 3.392, 21.576], [5.119, 0.658, 19.134], [4.687, 4.657, 17.682], [10.162, 8.326, 23.403], [6.618, 4.957, 19.564], [8.382, 0.816, 19.255], [6.66, 8.329, 23.39], [3.347, 3.174, 17.15], [4.912, 7.178, 22.96], [7.419, 0.775, 12.107], [6.66, 3.079, 23.4], [8.495, 10.163, 17.522], [1.408, 3.389, 21.575], [10.159, 5.884, 23.339], [8.418, 8.638, 21.578], [9.773, 7.086, 14.467], [10.157, 4.508, 21.868], [10.158, 3.077, 23.396], [4.977, 7.665, 18.77], [10.194, 4.593, 19.747], [8.635, 5.986, 19.286], [3.158, 4.51, 21.868], [10.047, 9.934, 19.805], [3.165, 8.328, 23.39], [4.779, 5.828, 19.268], [10.165, 0.636, 23.347], [10.02, 3.267, 17.705], [0.814, 9.991, 17.544], [3.159, 3.078, 23.395], [3.165, 9.761, 21.864], [8.417, 0.663, 21.39], [4.913, 5.913, 21.383], [2.353, 6.666, 17.684], [1.41, 1.925, 22.967], [3.166, 0.637, 23.332], [7.958, 7.585, 18.368], [2.57, 4.305, 15.454], [6.69, 9.944, 19.716], [6.637, 3.607, 17.831], [6.662, 4.51, 21.87], [8.408, 3.385, 21.576], [1.409, 7.175, 22.967], [2.406, 1.983, 18.371], [6.661, 4.424, 15.947], [8.409, 5.913, 21.386], [1.336, 5.728, 19.225], [6.713, 2.024, 19.487], [3.243, 10.221, 19.684], [1.407, 0.666, 21.386], [1.778, 7.293, 14.813], [6.668, 9.761, 21.865], [6.32, 8.348, 17.588], [10.179, 8.181, 12.601], [6.059, 1.322, 15.082], [5.999, 7.063, 16.095], [8.114, 2.209, 17.4], [8.518, 4.662, 17.829], [1.609, 2.208, 14.797], [1.75, 5.892, 16.065], [9.742, 8.718, 18.207], [7.034, 0.171, 10.316], [3.829, 4.072, 12.336], [5.66, 10.212, 17.362], [7.194, 0.698, 16.505], [7.35, 1.696, 13.648], [3.894, 6.763, 12.35], [10.363, 7.059, 19.036], [2.467, 9.136, 14.41], [10.304, 6.541, 11.296], [10.466, 2.798, 13.084], [0.187, 2.199, 16.163]]}, "run_times": ["melt and quench of 2 cells with the learned potential PET-MAD, 64 runs (163 atoms): 2,509 to 5,820 s each on 4 vCPUs (AMD EPYC, Intel Xeon).", "r²SCAN relaxation, 128 runs (163 atoms): 96 to 949 s each on 16 vCPUs (AMD EPYC, Intel Xeon).", "HSE06 single point, 4 runs (163 atoms): 372 to 1,101 s each on 16 vCPUs (AMD EPYC, Intel Xeon)."]}